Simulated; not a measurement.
{"formula": "K3Mg2CdCl9", "space_group": "P-3m1", "property": "effective masses", "method": {"name": "r²SCAN+rVV10 without spin–orbit coupling or phonons, as the bare bands' conductivity masses, averaged over each edge's carriers at 300 K", "program": "The DFT code and BoltzTraP2 26.3.1", "known_error": "In our tests against HSE06 with spin–orbit coupling, r²SCAN's mean masses were 8% off for the electrons of 12 semiconductors and 13% off for the holes of nine, which were mostly too light."}, "notes": ["A carrier's mass is the harmonic mean over directions.", "The distance to the next band is the least at one k-point, among the states within 0.1 eV of the edge.", "Spin–orbit coupling splits a degenerate valence top, and can make the holes' density-of-states mass lighter.", "The remaining notes are on the crystal's structure and ground state.", "The gap of a halide in r²SCAN+rVV10 is typically 25 to 35% too narrow, by our tests."], "values": {"electron_mass_mₑ": 0.4, "electron_masses_by_direction_mₑ": {"in the ab plane": 0.39, "along c": 0.45}, "electron_density_of_states_mass_mₑ": 0.4, "effective_density_of_conduction_states_at_300_K_per_cm3": 6.3e+18, "conduction_bottom_at": "Γ", "distance_to_the_next_conduction_band_eV": 1.8, "hole_mass_mₑ": 1.9, "hole_masses_by_direction_mₑ": {"in the ab plane": 1.9, "along c": 1.9}, "hole_density_of_states_mass_mₑ": 7.4, "effective_density_of_valence_states_at_300_K_per_cm3": 5e+20, "valence_top_at": "A", "distance_to_the_next_valence_band_eV": 0.0}, "structure": {"cell": {"a": 7.083, "c": 8.687}, "sites": [["K", "1a", 0, 0, 0], ["K", "2d", "1/3", "2/3", 0.3343], ["Mg", "2d", "1/3", "2/3", 0.84], ["Cd", "1b", 0, 0, 0.5], ["Cl", "3e", 0.5, 0, 0], ["Cl", "6i", 0.1706, 0.8294, 0.673]], "relaxed_in": "r²SCAN+rVV10", "starting_structure": "a calculated one from the Alexandria database"}, "ground_state": {"method": "r²SCAN+rVV10", "program": "dft", "energy_above_hull_meV_per_atom": 40, "magnetic_order": "none"}, "notes_on_the_results": {"notes": ["Three bands meet at the valence top, to within 5 meV."]}, "run_times": {"this_property": ["r²SCAN+rVV10 single point with band energies, 6 runs (15 atoms, 36 k-points): from 10 s (bands at 24 k-points) to 33 s (bands at 320 k-points) on 16 vCPUs, summing to 2.1 min.", "BoltzTraP2, band interpolation and Boltzmann transport (15 atoms, 10 bands, 480 irreducible k-points): 11 s on 4 vCPUs (AMD EPYC).", "Together these used 35 vCPU-minutes."]}}